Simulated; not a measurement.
{"material": "amorphous SiO₂/largely crystalline HfO₂ with an oxide layer of 75% Y and 25% Ga", "family": "dipole layers between amorphous silica and largely crystalline hafnia", "design": {"dopant": "Ga", "codopant": "Y", "share": 75}, "added_cations_1e14_per_cm2": {"Ga": 1.81, "Y": 5.44}, "method": "Learned potentials made this structure. NEP89 quenched the two films, and PET-MAD relaxed them, and then, with every mass set to 25 u, melted the middle of the stack at 5000 K, held it at 3200 K for 4.5 ps, cooled it to 1400 K in 9 ps and then to 100 K, and relaxed it. r²SCAN at 500 eV (PAW, Γ point, dipole correction) then relaxed it for up to 12 steps, towards 0.12 eV/Å. Atoms tagged 0 stayed where the potentials put them, and those tagged 2 moved as one body. The undoped stacks' and crystalline oxides' values were calculated beforehand in the DFT code, with the same PAW files. A threshold shift is the vacuum step of a blank, which is the same stack with a layer of HfO₂, less this stack's.", "check_against_measurements": "This method missed its check: for six elements, differences between mean shifts were 0.32 V off, where 0.25 was allowed and predicting no change gives 0.44. That supports a large change's direction, and not its size. The other quantities are unchecked. No measured shift was compared for Ga. Measured with Y alone, in other stacks: −0.14 V for 0.1 nm of its oxide, and −0.22 V for 0.7 nm (Zheng et al., IEEE Transactions on Electron Devices, 2022).", "limits": "There is no silicon channel, gate metal or fixed charge, and the layer was put at the interface by hand. The potentials have no explicit long-range electrostatics. PET-MAD's energies favour large dipoles more than r²SCAN's do, so it probably exaggerates differences between layers. The slab's free faces can set its gap. The melt's height is fixed by an assumed volume for each oxide, which the added thickness mostly repeats.", "note": "This is one small glass. Its step scatters from glass to glass by 0.6 to 1.2 V, depending on the layer, so only the mean of many is a prediction. A state's shares are as the DFT code divides it among the atoms, and another division would give other shares.", "zero_of_the_shifts": "The blank only adds HfO₂ to HfO₂, which should shift nothing, yet its vacuum step lies 0.26 ± 0.05 V from that of the stack with no layer, for an unknown cause. So the zero of these shifts is unsure by about that much, and those from the blank were mostly more negative than the measured ones. This layer's mean shift is negative from the blank and positive from the stack with no layer, so the calculation doesn't show which way it moves a threshold.", "threshold_shift_of_all_cells_V": {"mean": -0.229, "standard_error": 0.067, "cells": 128, "mean_from_the_stack_with_no_layer": 0.036}, "r2SCAN": {"vacuum_step_hafnia_less_silica_eV": -2.351, "slab_gap_eV": 3.843, "highest_filled_state_shares": {"O": 0.95, "Si": 0.04, "Hf": 0.0, "Y": 0.01, "Ga": 0.0}, "lowest_empty_state_shares": {"O": 0.39, "Si": 0.0, "Hf": 0.61, "Y": 0.0, "Ga": 0.0}, "threshold_shift_V": 0.455, "largest_force_left_eV_per_angstrom": 0.101, "dopants": {"Ga": {"effective_coordination_number": 4.46, "oxygen_bond_angstrom": 1.892, "share_of_its_oxygens_on_Si": 0.44, "share_of_its_oxygens_on_Hf": 0.44}, "Y": {"effective_coordination_number": 4.94, "oxygen_bond_angstrom": 2.26, "share_of_its_oxygens_on_Si": 0.62, "share_of_its_oxygens_on_Hf": 0.46}}, "Si_O_Si_bridges": 40, "oxygens_on_one_Si": 16, "O_O_bonds": 0}, "structure_from_the_learned_potentials": {"cell_angstrom": [10.5, 10.5, 29.0], "elements": "O O O O Si Si O Si Si Si Si O O Si O O O O Si O O O Si O O O Si Si O Si Si Si Si O O O O Si O O O Si O Si O O O O Si O O O O O O Si Si O Si O O O O O Si O O O O Si O O Hf O O O O O O O O O O O O O O Hf O Hf O Hf O O Hf O O O O O Hf Hf O Hf O O O O O Hf O Hf Hf Hf O Hf O Hf O Hf O O O O O O Hf Hf Hf O Hf O O O Hf Hf Hf O O O O Hf Hf O O O O O O O O Y Y Y O O O Ga Y O O Ga Y Y", "tags": "11100110101111110100100100100100010101110111101110000011010011101010010111211112112221122211221212112121222222211222121212121112221211212112111211111111111111111111", "positions_angstrom": [[1.488, 6.348, 10.923], [3.079, 5.316, 12.991], [0.73, 4.084, 14.138], [1.158, 9.436, 7.376], [10.282, 9.322, 8.182], [6.41, 3.704, 15.993], [2.183, 9.829, 16.12], [3.871, 9.848, 6.69], [0.522, 3.376, 12.656], [7.702, 5.45, 6.641], [3.936, 0.161, 9.657], [4.014, 6.665, 10.75], [10.219, 4.74, 9.282], [9.455, 7.673, 13.716], [6.268, 7.063, 13.741], [2.719, 1.932, 15.792], [6.388, 6.367, 6.442], [9.766, 8.108, 12.19], [8.786, 3.986, 9.034], [4.925, 8.612, 6.52], [1.077, 3.946, 11.241], [4.45, 1.598, 9.011], [5.206, 7.167, 7.203], [0.483, 10.375, 12.028], [5.641, 7.363, 8.768], [8.546, 9.056, 5.602], [7.209, 5.736, 13.734], [4.771, 2.083, 7.498], [7.656, 3.997, 5.907], [1.134, 5.017, 10.019], [1.164, 9.407, 5.764], [3.706, 4.853, 8.098], [9.131, 0.048, 6.005], [4.942, 4.86, 9.202], [3.899, 6.18, 7.163], [8.041, 3.636, 10.384], [9.299, 10.493, 7.634], [7.888, 3.278, 11.942], [7.014, 1.91, 11.946], [6.952, 5.028, 15.223], [9.624, 7.906, 7.721], [9.856, 9.483, 11.311], [3.031, 7.887, 12.671], [7.532, 0.464, 12.521], [5.017, 9.811, 10.439], [0.422, 7.996, 5.356], [2.777, 0.495, 10.874], [6.48, 6.604, 11.047], [5.412, 6.245, 9.936], [3.931, 3.467, 7.266], [6.352, 2.299, 7.366], [4.395, 0.877, 6.455], [0.125, 0.099, 5.298], [2.744, 9.601, 5.505], [0.299, 7.683, 14.695], [1.888, 0.609, 12.237], [9.46, 7.758, 6.086], [8.428, 8.635, 14.518], [7.792, 2.586, 6.712], [8.871, 6.288, 5.866], [7.081, 4.447, 12.745], [8.411, 10.211, 11.35], [8.802, 6.155, 13.713], [8.246, 1.367, 5.723], [1.802, 0.683, 15.212], [8.867, 2.793, 7.924], [1.556, 2.119, 12.733], [2.251, 5.004, 8.797], [7.91, 5.144, 8.247], [2.829, 6.469, 11.873], [3.472, 9.816, 8.278], [10.358, 9.29, 9.787], [2.122, 2.437, 18.244], [2.603, 5.998, 15.987], [1.698, 9.487, 23.699], [0.912, 7.709, 17.757], [6.371, 9.919, 13.041], [7.747, 2.724, 16.165], [5.983, 5.879, 19.654], [6.94, 5.989, 23.702], [3.429, 9.514, 19.982], [3.393, 4.181, 18.007], [2.013, 7.737, 21.882], [9.756, 9.492, 23.649], [9.752, 5.996, 23.656], [8.586, 0.887, 18.099], [8.706, 2.475, 20.076], [5.793, 0.739, 23.27], [4.543, 4.246, 21.689], [8.385, 5.992, 22.18], [3.43, 7.781, 18.031], [4.874, 7.736, 19.469], [4.543, 0.739, 21.684], [7.268, 4.241, 21.886], [7.564, 6.002, 18.307], [7.267, 0.74, 21.886], [3.444, 5.989, 19.913], [4.499, 5.999, 23.647], [8.704, 5.837, 20.065], [8.716, 4.144, 18.123], [5.797, 4.241, 23.273], [4.817, 0.772, 19.583], [7.267, 7.741, 21.888], [4.732, 4.26, 19.56], [2.016, 0.739, 21.882], [9.795, 0.741, 21.696], [9.754, 2.49, 23.651], [6.942, 9.491, 23.702], [2.013, 4.243, 21.876], [3.131, 9.488, 22.166], [4.5, 9.492, 23.639], [10.021, 0.7, 19.584], [2.139, 9.515, 18.285], [0.55, 0.739, 23.277], [9.794, 4.243, 21.697], [5.792, 7.74, 23.274], [0.739, 2.55, 19.749], [0.551, 4.24, 23.277], [0.772, 5.904, 19.532], [0.548, 7.738, 23.28], [0.739, 9.412, 19.781], [1.697, 5.986, 23.7], [8.684, 9.625, 20.032], [1.697, 2.493, 23.693], [5.955, 2.631, 19.872], [3.386, 2.459, 19.95], [7.418, 2.506, 18.452], [3.133, 5.99, 22.168], [8.383, 9.491, 22.178], [4.5, 2.491, 23.638], [10.104, 4.214, 19.598], [6.941, 2.49, 23.697], [6.812, 9.949, 16.209], [3.504, 0.673, 18.011], [8.385, 2.49, 22.176], [10.196, 7.683, 19.679], [3.132, 2.492, 22.164], [5.975, 1.14, 17.893], [5.952, 9.536, 19.56], [9.795, 7.738, 21.696], [0.854, 4.029, 17.524], [2.295, 5.996, 18.038], [7.528, 9.372, 18.14], [4.542, 7.739, 21.686], [8.401, 0.881, 13.758], [0.961, 0.742, 18.08], [9.115, 6.158, 16.607], [2.433, 0.08, 13.743], [5.107, 2.999, 15.396], [0.308, 1.18, 15.243], [9.41, 3.159, 12.546], [8.84, 0.517, 15.712], [2.763, 8.033, 14.838], [5.291, 8.313, 11.892], [4.68, 9.055, 15.04], [9.36, 9.336, 16.974], [8.62, 7.685, 18.533], [10.015, 7.756, 16.436], [4.797, 0.634, 16.089], [6.202, 4.202, 17.597], [6.288, 7.632, 17.883], [6.525, 8.816, 14.673], [9.736, 4.246, 15.941], [2.921, 4.171, 14.812]]}, "structure_after_r2SCAN": {"cell_angstrom": [10.5, 10.5, 29.0], "elements": "O O O O Si Si O Si Si Si Si O O Si O O O O Si O O O Si O O O Si Si O Si Si Si Si O O O O Si O O O Si O Si O O O O Si O O O O O O Si Si O Si O O O O O Si O O O O Si O O Hf O O O O O O O O O O O O O O Hf O Hf O Hf O O Hf O O O O O Hf Hf O Hf O O O O O Hf O Hf Hf Hf O Hf O Hf O Hf O O O O O O Hf Hf Hf O Hf O O O Hf Hf Hf O O O O Hf Hf O O O O O O O O Y Y Y O O O Ga Y O O Ga Y Y", "tags": "11100110101111110100100100100100010101110111101110000011010011101010010111211112112221122211221212112121222222211222121212121112221211212112111211111111111111111111", "positions_angstrom": [[1.496, 6.246, 10.969], [3.32, 5.158, 12.743], [1.016, 3.992, 13.957], [1.158, 9.436, 7.376], [10.282, 9.322, 8.182], [6.783, 3.412, 15.776], [2.371, 9.564, 15.878], [3.871, 9.848, 6.69], [0.649, 3.279, 12.522], [7.702, 5.45, 6.641], [3.976, 0.138, 9.624], [3.995, 6.735, 10.605], [10.198, 4.768, 9.291], [9.698, 7.437, 13.499], [6.435, 6.853, 13.73], [3.068, 1.683, 15.677], [6.388, 6.367, 6.442], [9.932, 7.922, 11.984], [8.786, 3.986, 9.034], [4.925, 8.612, 6.52], [1.149, 3.791, 11.082], [4.45, 1.598, 9.011], [5.206, 7.167, 7.203], [0.56, 10.233, 12.055], [5.641, 7.363, 8.768], [8.546, 9.056, 5.602], [7.408, 5.559, 13.664], [4.771, 2.083, 7.498], [7.656, 3.997, 5.907], [1.136, 4.981, 9.984], [1.164, 9.407, 5.764], [3.706, 4.853, 8.098], [9.131, 0.048, 6.005], [4.943, 4.841, 9.198], [3.899, 6.18, 7.163], [8.088, 3.558, 10.379], [9.299, 10.493, 7.634], [7.991, 3.15, 11.921], [7.164, 1.757, 11.938], [7.266, 4.842, 15.166], [9.624, 7.906, 7.721], [9.978, 9.361, 11.242], [3.143, 7.753, 12.652], [7.731, 0.303, 12.421], [5.066, 9.829, 10.453], [0.422, 7.996, 5.356], [2.777, 0.412, 10.769], [6.452, 6.544, 11.056], [5.416, 6.232, 9.905], [3.931, 3.467, 7.266], [6.352, 2.299, 7.366], [4.395, 0.877, 6.455], [0.125, 0.099, 5.298], [2.744, 9.601, 5.505], [0.586, 7.387, 14.405], [1.961, 0.496, 12.151], [9.46, 7.758, 6.086], [8.702, 8.423, 14.31], [7.792, 2.586, 6.712], [8.871, 6.288, 5.866], [7.127, 4.274, 12.714], [8.5, 10.024, 11.207], [8.974, 5.966, 13.457], [8.246, 1.367, 5.723], [2.061, 0.502, 15.094], [8.867, 2.793, 7.924], [1.649, 2.01, 12.619], [2.251, 5.004, 8.797], [7.91, 5.144, 8.247], [2.917, 6.389, 11.774], [3.472, 9.816, 8.278], [10.532, 9.279, 9.749], [2.626, 2.095, 17.972], [3.025, 5.621, 15.73], [2.286, 9.115, 23.384], [1.393, 7.335, 17.434], [6.573, 9.812, 13.036], [8.116, 2.426, 15.881], [6.517, 5.534, 19.382], [7.528, 5.617, 23.386], [3.97, 9.134, 19.678], [3.875, 3.829, 17.751], [2.6, 7.365, 21.567], [10.343, 9.12, 23.334], [10.34, 5.624, 23.341], [8.985, 0.492, 17.825], [9.259, 2.093, 19.767], [6.381, 0.367, 22.955], [5.13, 3.874, 21.374], [8.972, 5.62, 21.865], [3.904, 7.429, 17.702], [5.376, 7.378, 19.134], [5.13, 0.367, 21.369], [7.856, 3.869, 21.571], [8.062, 5.614, 17.997], [7.855, 0.368, 21.57], [3.998, 5.649, 19.603], [5.086, 5.627, 23.332], [9.258, 5.476, 19.75], [9.17, 3.751, 17.857], [6.384, 3.869, 22.958], [5.313, 0.424, 19.252], [7.854, 7.369, 21.573], [5.284, 3.895, 19.248], [2.603, 0.367, 21.567], [10.382, 0.369, 21.38], [10.342, 2.118, 23.336], [7.529, 9.119, 23.387], [2.601, 3.871, 21.561], [3.718, 9.116, 21.851], [5.087, 9.12, 23.324], [10.51, 0.348, 19.278], [2.612, 9.164, 18.005], [1.138, 0.367, 22.962], [10.382, 3.871, 21.382], [6.38, 7.368, 22.959], [1.278, 2.195, 19.505], [1.138, 3.868, 22.962], [1.309, 5.558, 19.276], [1.136, 7.366, 22.965], [1.256, 9.036, 19.492], [2.284, 5.614, 23.385], [9.231, 9.21, 19.724], [2.285, 2.121, 23.378], [6.509, 2.26, 19.663], [3.94, 2.085, 19.638], [7.886, 2.144, 18.189], [3.721, 5.619, 21.853], [8.97, 9.119, 21.863], [5.088, 2.12, 23.323], [10.64, 3.848, 19.276], [7.529, 2.118, 23.382], [7.168, 9.637, 16.055], [3.954, 0.27, 17.706], [8.972, 2.118, 21.861], [10.705, 7.311, 19.362], [3.72, 2.12, 21.849], [6.316, 0.994, 17.553], [6.47, 9.212, 19.206], [10.383, 7.366, 21.381], [1.312, 3.695, 17.342], [2.788, 5.615, 17.782], [8.042, 8.959, 17.864], [5.13, 7.367, 21.371], [8.776, 0.678, 13.53], [1.429, 0.408, 17.838], [9.602, 5.722, 16.325], [2.64, 0.019, 13.592], [5.482, 2.748, 15.127], [0.607, 1.163, 15.214], [9.523, 3.104, 12.536], [9.199, 0.134, 15.441], [3.059, 7.711, 14.796], [5.324, 8.304, 11.866], [4.926, 8.851, 14.862], [9.836, 8.969, 16.678], [9.126, 7.282, 18.208], [10.439, 7.343, 16.181], [5.19, 0.423, 15.766], [6.618, 3.834, 17.404], [6.778, 7.245, 17.57], [6.79, 8.537, 14.56], [10.184, 3.736, 15.724], [3.289, 3.902, 14.457]]}, "run_times": ["melt and quench of 2 cells with the learned potential PET-MAD, 64 runs (164 atoms): 2,831 to 5,038 s each on 4 vCPUs (AMD EPYC, Intel Xeon).", "r²SCAN relaxation, 128 runs (164 atoms): 103 to 878 s each on 16 vCPUs (AMD EPYC, Intel Xeon).", "HSE06 single point, 4 runs (164 atoms): 434 to 702 s each on 16 vCPUs (AMD EPYC, Intel Xeon)."]}